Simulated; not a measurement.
{"formula": "C6H6O6U", "space_group": "Pnnm", "property": "electric field gradients and quadrupole couplings", "method": {"name": "r²SCAN+rVV10", "program": "dft", "known_error": "In our tests on 74 crystals, 83 quadrupole couplings of various elements lay typically 10% from the measured ones, and within 25% four times in five, though small ones can be far off."}, "notes": ["The gradients are for atoms at rest. Vzz is the tensor's principal value of largest size. A coupling is the size of eQVzz/h, for the isotope's tabulated quadrupole moment Q (Stone, IAEA, INDC(NDS)-0833, 2021). A site's number counts its element's sites in the structure's order. The gradients are calculated with harder PAW data than usual, which can change the gradients at elements other than U by about a tenth.", "Spin–orbit coupling is left out, which can move the gradients at and beside U. In our tests it moved some heavy elements' by next to nothing, and Bi's in Bi₂Se₃ by over half.", "Our tests had no ²H. Where water or a CH₃, NH₃ or NH₄ group turns, a measured coupling is an average, and can be far smaller.", "The remaining notes are on the crystal's structure and ground state.", "The gap in r²SCAN+rVV10 is typically 20 to 30% too narrow, by our tests.", "With spin–orbit coupling a gap in r²SCAN+rVV10 is usually too narrow, so it needn't be nearer the real one than the gap without."], "caution": "Some of these results are doubtful; see the notes after them.", "structure": {"cell": {"a": 9.785, "b": 13.15, "c": 6.594}, "sites": [["U", "4g", 0.2167, 0.0249, 0], ["H", "4g", 0.0821, 0.3854, 0], ["H", "4g", 0.0969, 0.5654, 0], ["H", "4g", 0.1826, 0.742, 0], ["H", "4g", 0.3194, 0.2989, 0], ["H", "4g", 0.3671, 0.6909, 0], ["H", "4g", 0.4288, 0.414, 0], ["C", "4g", 0.0177, 0.1892, 0], ["C", "4g", 0.0272, 0.6291, 0], ["C", "4g", 0.0748, 0.7239, 0], ["C", "4g", 0.4208, 0.3319, 0], ["C", "4g", 0.4673, 0.7258, 0], ["C", "4g", 0.4702, 0.8377, 0], ["O", "4g", 0.0298, 0.9021, 0], ["O", "4g", 0.1456, 0.2002, 0], ["O", "4g", 0.3554, 0.8829, 0], ["O", "4g", 0.4182, 0.114, 0], ["O", "8h", 0.2139, 0.0251, 0.2687]], "relaxed_in": "r²SCAN+rVV10", "starting_structure": "a measured one from the Crystallography Open Database"}, "values": {"sites": {"U": {"Vzz_1e21_V_per_m2": 103, "asymmetry": 0.1, "Vzz_axis": "along c (towards a neighbouring O)"}, "H1": {"Vzz_1e21_V_per_m2": 2.71, "asymmetry": 0.01, "isotope": "2H", "quadrupole_coupling_size_MHz": 0.187, "highest_NQR_line_MHz": 0.141}, "H2": {"Vzz_1e21_V_per_m2": 2.75, "asymmetry": 0.02, "isotope": "2H", "quadrupole_coupling_size_MHz": 0.19, "highest_NQR_line_MHz": 0.144}, "H3": {"Vzz_1e21_V_per_m2": 2.78, "asymmetry": 0.07, "isotope": "2H", "quadrupole_coupling_size_MHz": 0.192, "highest_NQR_line_MHz": 0.148}, "H4": {"Vzz_1e21_V_per_m2": 2.64, "asymmetry": 0.01, "isotope": "2H", "quadrupole_coupling_size_MHz": 0.182, "highest_NQR_line_MHz": 0.137}, "H5": {"Vzz_1e21_V_per_m2": 2.78, "asymmetry": 0.08, "isotope": "2H", "quadrupole_coupling_size_MHz": 0.192, "highest_NQR_line_MHz": 0.148}, "H6": {"Vzz_1e21_V_per_m2": 2.75, "asymmetry": 0.0, "isotope": "2H", "quadrupole_coupling_size_MHz": 0.19, "highest_NQR_line_MHz": 0.143}, "C1": {"Vzz_1e21_V_per_m2": 4.76, "asymmetry": 0.56}, "C2": {"Vzz_1e21_V_per_m2": 5.35, "asymmetry": 0.18}, "C3": {"Vzz_1e21_V_per_m2": 2.99, "asymmetry": 0.8}, "C4": {"Vzz_1e21_V_per_m2": 5.63, "asymmetry": 0.14}, "C5": {"Vzz_1e21_V_per_m2": 2.96, "asymmetry": 0.87}, "C6": {"Vzz_1e21_V_per_m2": 4.6, "asymmetry": 0.5}, "O1": {"Vzz_1e21_V_per_m2": 10.2, "asymmetry": 0.77, "isotope": "17O", "quadrupole_coupling_size_MHz": 6.3, "highest_NQR_line_MHz": 1.73}, "O2": {"Vzz_1e21_V_per_m2": -9.49, "asymmetry": 0.78, "isotope": "17O", "quadrupole_coupling_size_MHz": 5.88, "highest_NQR_line_MHz": 1.61}, "O3": {"Vzz_1e21_V_per_m2": -11.4, "asymmetry": 0.87, "isotope": "17O", "quadrupole_coupling_size_MHz": 7.03, "highest_NQR_line_MHz": 1.9}, "O4": {"Vzz_1e21_V_per_m2": -11.1, "asymmetry": 0.98, "isotope": "17O", "quadrupole_coupling_size_MHz": 6.87, "highest_NQR_line_MHz": 1.82}, "O5": {"Vzz_1e21_V_per_m2": -0.198, "asymmetry": 0.88, "isotope": "17O", "quadrupole_coupling_size_MHz": 0.123, "highest_NQR_line_MHz": 0.033}}}, "ground_state": {"method": "r²SCAN+rVV10", "program": "dft", "energy_above_hull_meV_per_atom": 230, "magnetic_order": "none"}, "notes_on_the_results": {"notes": ["Where the asymmetry is near 1, Vzz's sign and axis say little.", "The remaining notes are on the crystal's structure and ground state.", "Its volume ends 7% smaller and its cell's c ends 7% shorter than in the measured structure from which it began. The calculation leaves out thermal and zero-point expansion.", "The ground state's band edges weren't searched for again with spin–orbit coupling, so its gap with that may be too wide."]}, "run_times": {"this_property": ["r²SCAN+rVV10 single point with electric field gradients (76 atoms, 48 k-points, 800 eV cutoff): 2.5 min on 16 vCPUs (AMD EPYC)."]}}